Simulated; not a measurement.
{"formula": "MnPd4Bi", "space_group": "C2/m", "property": "plasma frequency and Fermi velocity", "method": {"name": "r²SCAN", "program": "The DFT code and BoltzTraP2 26.3.1", "known_error": "In our tests on 28 metals, its plasma frequencies missed the measured ones by 13% in the median and were mostly too high, most of all in the magnets Fe and FeSn, at 1.7 and 2.6 times the measured."}, "notes": ["BoltzTraP2 interpolated the bands from 4164 irreducible k-points. The sums over the Fermi surface are at 300 K, without spin–orbit coupling, averaged over magnetic domains. The plasma frequency is Drude's, unscreened. All electrons are taken to have one mean free path λ, which isn't calculated. Correlations that make electrons heavier are left out.", "These are the figures of the magnetic order that is given, and can change much with that order.", "The remaining notes are on the crystal's structure and ground state.", "A non-collinear magnetic order, of which none was calculated, may be lower.", "r²SCAN can give a metal moments that are too large, or that the real one lacks, and can choose the wrong order."], "caution": "The crystal's structure or ground state is in some doubt; see the notes after the results.", "values": {"plasma_frequency_eV": 4.16, "rms_fermi_velocity_1e5_m_per_s": 4.69, "resistivity_times_mean_free_path_1e-16_ohm_m2": 14.6, "lowest_plasma_frequency_eV": 3.73, "highest_plasma_frequency_eV": 4.85, "resistivity_times_mean_free_path_along_best_axis_1e-16_ohm_m2": 11.2, "resistivity_times_mean_free_path_along_worst_axis_1e-16_ohm_m2": 18.5}, "structure": {"cell": {"a": 4.843, "b": 8.755, "c": 4.831, "beta": 103.91}, "sites": [["Mn", "2a", 0, 0, 0], ["Pd", "4g", 0, 0.3324, 0], ["Pd", "4h", 0, 0.1619, 0.5], ["Bi", "2d", 0, 0.5, 0.5]], "relaxed_in": "r²SCAN", "starting_structure": "a calculated one from the Alexandria database"}, "ground_state": {"method": "r²SCAN", "program": "dft", "energy_above_hull_meV_per_atom": 71, "magnetic_order": "antiferromagnetic"}, "notes_on_the_results": {"notes": ["The plasma frequency is 4.85 eV at 5° from [10−1], 3.81 along b and 3.73 at 5° from [101], with a root mean square of 4.16. On their own k-mesh, these sums have 0.50 states per eV and atom at the Fermi level.", "The resistivity times λ is 11.2 × 10⁻¹⁶ Ω m² at 7° from [10−1], 16.1 at 6° from [101] and 18.5 along b, with a harmonic mean of 14.6.", "The remaining notes are on the crystal's structure and ground state.", "In its magnetic order, a distortion strains the crystal by up to 0.4%, which is averaged out in the structure that is given."]}, "run_times": {"this_property": ["r²SCAN single point with band energies, 20 runs (12 atoms, 600 k-points, spin-polarised): from 47 s (bands at 416 k-points) to 2.6 min (bands at 347 k-points) on 16 vCPUs, summing to 27 min.", "BoltzTraP2, band interpolation and Boltzmann transport, 3 runs (12 atoms, 12 bands): from 8 s (190 irreducible k-points) to 11 s (1,388 irreducible k-points) on 4 vCPUs (AMD EPYC), summing to 27 s.", "BoltzTraP2, band interpolation and Boltzmann transport (12 atoms, 12 bands, 4,164 irreducible k-points): 38 s on 32 vCPUs (Intel Xeon).", "Together these used 7.5 vCPU-hours."]}}